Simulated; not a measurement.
{"formula": "C9H5N2NiS2", "space_group": "C2/c", "property": "electric field gradients and quadrupole couplings", "method": {"name": "r²SCAN+rVV10", "program": "our DFT code", "known_error": "In our tests on 74 crystals, none a known magnet or with a U, 83 quadrupole couplings lay typically 10% from the measured ones, but small ones can be far off, and in four salts with nearly degenerate d orbitals Fe's Mössbauer splittings were mostly 1.6 to 3 times too large."}, "notes": ["The gradients are for atoms at rest. Vzz is the tensor's principal value of largest size. A coupling is the size of eQVzz/h, for the isotope's tabulated quadrupole moment Q (Stone, IAEA, INDC(NDS)-0833, 2021). A site's number counts its element's sites in the structure's order.", "The gradient at Ni is less sure than the known error says. In our repeats of gradients over 0.3 × 10²¹ V/m² that passed our other checks, our DFT code's and VASP's sizes differed by over a quarter at 17 of 48 sites of Ni and 12 of 44 of Ir, against 4% of all others.", "The gradients are those of the magnetic state, whose order, uneven filling of the orbitals or slight distortion can give a site a gradient or an asymmetry that the structure's symmetry forbids. Where it makes a site's atoms differ, the largest is given. An NQR line leaves out the hyperfine field of that order, which would split it.", "Our tests had no ²H, and no ¹⁴N in a molecule. Where water or a CH₃, NH₃ or NH₄ group turns, a measured coupling is an average, and can be far smaller.", "The remaining notes are on the crystal's structure and ground state.", "Without a U, the gap in r²SCAN+rVV10 of a compound with moments on an open d shell can be several times too narrow.", "r²SCAN+rVV10 can choose the wrong magnetic order, or give one to a crystal that really has none."], "caution": "Some of these results are doubtful; see the notes after them.", "structure": {"cell": {"a": 17.111, "b": 8.309, "c": 14.303, "beta": 109.23}, "sites": [["Ni", "8f", 0.098, 0.2493, 0.1607], ["C", "8f", 0.0159, 0.0353, 0.8784], ["C", "8f", 0.047, 0.1916, 0.8753], ["C", "8f", 0.0675, 0.0902, 0.4228], ["C", "8f", 0.129, 0.4895, 0.1768], ["C", "8f", 0.1533, 0.0681, 0.4688], ["C", "8f", 0.1632, 0.4158, 0.2712], ["C", "8f", 0.1655, 0.4175, 0.1094], ["C", "8f", 0.2159, 0.2906, 0.2605], ["C", "8f", 0.2189, 0.2943, 0.1609], ["N", "8f", 0.072, 0.32, 0.8705], ["N", "8f", 0.2241, 0.0523, 0.5063], ["H", "8f", 0.0829, 0.4162, 0.6587], ["H", "8f", 0.1475, 0.4437, 0.3364], ["H", "8f", 0.1513, 0.4474, 0.0323], ["H", "8f", 0.2467, 0.2875, 0.8695], ["H", "8f", 0.2483, 0.2067, 0.3179], ["S", "8f", 0.0289, 0.2819, 0.4196], ["S", "8f", 0.0885, 0.0016, 0.6793]], "relaxed_in": "r²SCAN+rVV10", "starting_structure": "a measured one from the Crystallography Open Database"}, "values": {"sites": {"Ni": {"Vzz_1e21_V_per_m2": 11.5, "asymmetry": 0.96, "isotope": "61Ni", "quadrupole_coupling_size_MHz": 45.0, "highest_NQR_line_MHz": 25.7}, "C1": {"Vzz_1e21_V_per_m2": 0.84, "asymmetry": 0.85}, "C2": {"Vzz_1e21_V_per_m2": -3.37, "asymmetry": 0.06}, "C3": {"Vzz_1e21_V_per_m2": -0.84, "asymmetry": 0.74}, "C4": {"Vzz_1e21_V_per_m2": 3.45, "asymmetry": 0.23}, "C5": {"Vzz_1e21_V_per_m2": -3.34, "asymmetry": 0.05}, "C6": {"Vzz_1e21_V_per_m2": 3.07, "asymmetry": 0.44}, "C7": {"Vzz_1e21_V_per_m2": 3.23, "asymmetry": 0.41}, "C8": {"Vzz_1e21_V_per_m2": 3.43, "asymmetry": 0.22}, "C9": {"Vzz_1e21_V_per_m2": 3.13, "asymmetry": 0.31}, "N1": {"Vzz_1e21_V_per_m2": -7.96, "asymmetry": 0.25, "Vzz_axis": "towards a neighbouring C", "isotope": "14N", "quadrupole_coupling_size_MHz": 3.93, "highest_NQR_line_MHz": 3.2}, "N2": {"Vzz_1e21_V_per_m2": -8.1, "asymmetry": 0.19, "Vzz_axis": "towards a neighbouring C", "isotope": "14N", "quadrupole_coupling_size_MHz": 4.0, "highest_NQR_line_MHz": 3.19}, "H1": {"Vzz_1e21_V_per_m2": 2.88, "asymmetry": 0.02, "isotope": "2H", "quadrupole_coupling_size_MHz": 0.199, "highest_NQR_line_MHz": 0.15}, "H2": {"Vzz_1e21_V_per_m2": 2.89, "asymmetry": 0.03, "isotope": "2H", "quadrupole_coupling_size_MHz": 0.2, "highest_NQR_line_MHz": 0.151}, "H3": {"Vzz_1e21_V_per_m2": 2.87, "asymmetry": 0.05, "isotope": "2H", "quadrupole_coupling_size_MHz": 0.198, "highest_NQR_line_MHz": 0.151}, "H4": {"Vzz_1e21_V_per_m2": 2.87, "asymmetry": 0.05, "isotope": "2H", "quadrupole_coupling_size_MHz": 0.198, "highest_NQR_line_MHz": 0.151}, "H5": {"Vzz_1e21_V_per_m2": 2.9, "asymmetry": 0.03, "isotope": "2H", "quadrupole_coupling_size_MHz": 0.2, "highest_NQR_line_MHz": 0.151}, "S1": {"Vzz_1e21_V_per_m2": 16.2, "asymmetry": 0.1, "isotope": "33S", "quadrupole_coupling_size_MHz": 27.2, "highest_NQR_line_MHz": 13.6}, "S2": {"Vzz_1e21_V_per_m2": 16.6, "asymmetry": 0.11, "isotope": "33S", "quadrupole_coupling_size_MHz": 27.8, "highest_NQR_line_MHz": 13.9}}}, "ground_state": {"method": "r²SCAN+rVV10", "program": "our DFT code", "energy_above_hull_meV_per_atom": 381, "magnetic_order": "antiferromagnetic"}, "notes_on_the_results": {"notes": ["By Löwdin's projections, N1's p orbital along the axis of Vzz holds 1.49 electrons, and the two across it 1.11 each on average; N2's p orbital along the axis of Vzz holds 1.49 electrons, and the two across it 1.10 each on average. These counts move charge from anions to cations, so they compare only between sites with like neighbours, and to about 0.03 electron. In our tests such counts followed large changes of a gradient, but not always those of about 10%.", "Where the asymmetry is near 1, Vzz's sign and axis say little.", "The remaining notes are on the crystal's structure and ground state.", "Its volume ends 5% smaller than in the measured structure from which it began. The calculation leaves out thermal and zero-point expansion."]}, "run_times": {"this_property": ["Our DFT code, r²SCAN+rVV10 single point with electric field gradients (76 atoms, 50 k-points, spin-polarised): 3.9 min on 16 vCPUs (Intel Xeon).", "Our DFT code, r²SCAN+rVV10 single point (76 atoms, 50 k-points, spin-polarised): 6.8 min on 16 vCPUs (Intel Xeon).", "Together these used 2.8 vCPU-hours."]}}